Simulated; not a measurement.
{"formula": "KTl3(SeO3)2", "space_group": "C2/m", "property": "Bader charges", "method": {"name": "r²SCAN, with Bader's analysis of the density", "program": "our DFT code", "known_error": "In our tests on over 100 crystals, our DFT code's and VASP's mean charges of an element differed by 0.01 e in the median, and by about 0.3 e at most, in perchlorates, where our DFT code's match a calculation with all the electrons."}, "notes": ["Sites are numbered by element in the order of the structure's list, and are given only where an element's atoms differ by 0.05 e or more.", "A Bader charge is not an oxidation state: in a salt it's usually smaller, and in an alloy it also counts how the atoms share the space.", "Our own script averages the atoms' charges, and gives any maximum of the density on a bond between two like atoms of a non-metal or metalloid to those atoms.", "The values leave out spin–orbit coupling.", "The remaining notes are on the crystal's structure and ground state.", "The gap in r²SCAN is typically 20 to 30% too narrow, by our tests.", "With spin–orbit coupling a gap in r²SCAN is usually too narrow, so it needn't be nearer the real one than the gap without."], "structure": {"cell": {"a": 11.19, "b": 5.934, "c": 7.308, "beta": 101.67}, "sites": [["K", "2a", 0, 0, 0], ["Tl", "2c", 0, 0, 0.5], ["Tl", "4i", 0.3284, 0, 0.3479], ["Se", "4i", 0.3361, 0, 0.8418], ["O", "4i", 0.1835, 0, 0.8223], ["O", "8j", 0.1388, 0.2742, 0.2911]], "relaxed_in": "r²SCAN", "starting_structure": "a calculated one, made by putting other elements into a structure from the Materials Project or the Crystallography Open Database and relaxing it with the learned potential PET-OMat"}, "values": {"mean_charges_e": {"K": 0.87, "Tl": 0.76, "Se": 1.95, "O": -1.18}, "charges_of_unlike_sites_e": {"Tl1": 0.8, "Tl2": 0.74}, "mean_basin_volumes_Å3": {"K": 19.3, "Tl": 28.5, "Se": 17.6, "O": 16.3}}, "ground_state": {"method": "r²SCAN", "program": "our DFT code", "energy_above_hull_meV_per_atom": 12, "magnetic_order": "none"}, "run_times": {"this_property": ["Our DFT code, r²SCAN single point with Bader charges (12 atoms, 180 k-points): 26 s on 4 vCPUs (Intel Xeon)."]}}